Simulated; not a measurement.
{"material": "amorphous Zr₇₀Si₁₆Ta₁₄", "nominal_atomic_percent": {"Si": 16.0, "Ta": 14.0, "Zr": 70.0}, "how_its_cells_were_made": "The learned potential PET-MAD-S 1.6 cooled 6 melts of about 100 atoms (starting temperature 2600 to 3000 K) at 28 to 33 K/ps, with its pressure corrected to DFT's, to 45% of their starting temperature, and then to 300 K in a few ps. VASP, in r²SCAN at one k-point, without spin, then relaxed each glass's atoms and volume at 0 K. So fast a quench leaves more disorder than a real glass has, and the composition may really crystallise or unmix.", "cells": 6, "density": {"method": "The volume that VASP's r²SCAN gave after the learned potential's quench.", "known_error": "Against 31 measured amorphous metals it was 3% high on average, and its root-mean-square error in a change was 9%.", "g_per_cm3": 7.41}, "resistivity": {"method": "Calculated by the Kubo–Greenwood formula, in r²SCAN without spin, by our plane-wave PAW DFT code, at 500 eV on a shifted 3×3×3 mesh. The formula's delta function is broadened to a half-width of 0.1 eV at 1/e of its height. The cells' conductivities are averaged over the axes and then over the cells. The structure is VASP's relaxed one, with no thermal motion, so the temperature enters only by the Fermi function. Spin–orbit coupling, localisation beyond the cell, and a real sample's impurities, voids and surfaces are left out.", "known_error": "It narrowly missed our bar on 93 measured amorphous metals with under 40% of Mn, Fe and Co. It was about 10% low on average, and the root-mean-square error of the logarithm was 26% (32% among films), against 53% for one constant. By a split made afterwards, the 71 that are based on transition metals give 21% against 28%, with 83% of clearly different pairs in the right order, where our bar is 85%. All ten that measure over 300 µΩ cm came out at 0.4 to 0.7 of that. Only one of the 93 held nitrogen, and none was a boride or phosphide of an early transition metal.", "numerical_tests": "In tests on other cells, a 4×4×4 mesh moved seven resistivities by −2 to +7%. In PBEsol, 200 atoms moved three glasses' by about 1%, and raised a better conductor's by 19%. Our own sum on VASP's matrix elements agreed within 3% in three cells, in r²SCAN and PBEsol.", "cautions": ["Some of these results are doubtful; see the notes after them."], "at_300_k_microohm_cm": 171.0, "its_standard_error_over_the_cells": 3.0, "by_cell_microohm_cm": {"1": 166.0, "2": 166.0, "3": 181.0, "4": 170.0, "5": 165.0, "6": 182.0}, "at_other_broadenings_microohm_cm": {"0.05 eV": 178.0, "0.2 eV": 166.0, "0.4 eV": 159.0}, "notes_on_the_results": {"cautions": ["In cells 3, 5 and 6, the program found no broadening at which the conductivity is level at 300 K.", "Among the checked alloys that were calculated at 100 to 200 µΩ cm, one constant did as well as this method (22%), so a small difference from another such alloy may not be real."]}}, "thermal_conductivity": {"method": "The electrons' part is from the same Kubo–Greenwood sums, in r²SCAN without spin, by our plane-wave PAW DFT code. The vibrations' part is by the harmonic theory of Allen and Feldman, in r²SCAN without spin, by our plane-wave PAW DFT code. That relaxed the atoms of cells 1 and 2 again, and found the force constants by perturbation theory, at 500 eV and Γ with the levels smeared by 0.2 eV. They were interpolated to 4×4×4 wavevectors, and the theory's delta function was given a standard deviation of 0.48 meV. The structure is frozen at every temperature. Anharmonicity and the long free paths of sound waves are left out.", "known_error": "It failed our check on 17 totals from laboratories, with a root-mean-square error of the logarithm of 44%, against 42% for a guess from one resistivity for all. Without one paper's three Fe–Sn films, whose values are indirect, those are 27 and 39%. By a split made afterwards, the seven non-magnetic ones, all bulk glasses of Zr or Pd, give 9 and 15%, but are too few to judge by. The electrons' part has the resistivity's error. In five non-magnetic glasses the vibrations' part was 0.4 to 0.8 of what the measured total leaves after the Wiedemann–Franz law. Only room temperature was compared.", "cautions": ["Some of these results are doubtful; see the notes after them."], "total_at_300_k_w_per_m_k": 4.82, "electrons_part_at_300_k_w_per_m_k": 4.32, "their_lorenz_number_v2_per_k2": 2.47e-08, "vibrations_part_at_300_k_w_per_m_k": 0.5, "total_by_temperature_w_per_m_k": {"100 K": 1.84, "150 K": 2.61, "200 K": 3.35, "250 K": 4.09, "300 K": 4.82, "400 K": 6.3, "500 K": 7.8, "600 K": 9.32}, "notes_on_the_results": {"cautions": ["In cell 2, some interpolated modes away from Γ are imaginary, and are left out."]}}, "thermopower": {"method": "The same Kubo–Greenwood sums, in r²SCAN without spin, by our plane-wave PAW DFT code.", "known_error": "It isn't converged in the mesh or the broadening, and halving or doubling that flipped its sign in about a third of 270 alloys. In three papers' nine glasses, eight of them based on Ca or Ga, its sign was right, and its root-mean-square error was 4 µV/K, against 6 for guessing zero. It didn't follow their changes with composition.", "at_300_k_microvolt_per_k": 1.0, "its_standard_error_over_the_cells": 0.9, "at_other_broadenings_microvolt_per_k": {"0.05 eV": 0.1, "0.2 eV": 1.8}}, "density_of_states": {"method": "Our sums over the same levels, in r²SCAN without spin, by our plane-wave PAW DFT code, each broadened by exp(−x²/s²) with s = 0.15 eV, and counting both spins.", "known_error": "It wasn't checked against measurements. A measured Sommerfeld coefficient is larger than the bare one, by the electrons' coupling to vibrations and spins.", "at_the_fermi_level_per_ev_and_atom": 0.93, "bare_sommerfeld_coefficient_mj_per_k2_and_mole_of_atoms": 2.2, "by_depth_below_the_fermi_level_per_ev_and_atom": {"0.5 eV": 1.13, "1 eV": 1.19, "1.5 eV": 1.11, "2 eV": 0.94, "2.5 eV": 0.79, "3 eV": 0.58, "3.5 eV": 0.52, "4 eV": 0.43, "4.5 eV": 0.29, "5 eV": 0.15, "5.5 eV": 0.05, "6 eV": 0.0, "6.5 eV": 0.0, "7 eV": 0.0, "7.5 eV": 0.02, "8 eV": 0.31}}, "thermodynamics": {"method": "Our harmonic sums over the modes of cells 1 and 2, in r²SCAN without spin, by our plane-wave PAW DFT code, at constant volume and with no part for electrons or spins.", "known_error": "They weren't checked against measurements. They leave out anharmonicity, expansion, the glass transition and the configurational entropy.", "heat_capacity_j_per_g_k": {"100 K": 0.178, "150 K": 0.216, "200 K": 0.235, "250 K": 0.245, "300 K": 0.251, "400 K": 0.258, "500 K": 0.261, "600 K": 0.262}, "vibrational_entropy_at_300_k_j_per_k_and_mole_of_atoms": 36.2, "zero_point_energy_mev_per_atom": 29.3}, "run_times": ["r²SCAN ground state and Kubo–Greenwood sums in our DFT code, 6 runs (100 atoms): 329 to 383 s each on 16 vCPUs (AMD EPYC).", "r²SCAN relaxation, perturbation theory and Allen–Feldman sums in our DFT code, 2 runs (100 atoms): 2,853 to 2,864 s each on 16 vCPUs (AMD EPYC)."]}